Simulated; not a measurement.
{"formula": "Sr2Rh4Sn3Ge", "space_group": "P-4m2", "property": "plasma frequency and Fermi velocity", "method": {"name": "r²SCAN", "program": "The DFT code and BoltzTraP2 26.3.1", "known_error": "In our tests on 28 metals, its plasma frequencies missed the measured ones by 13% in the median and were mostly too high, most of all in the magnets Fe and FeSn, at 1.7 and 2.6 times the measured."}, "notes": ["BoltzTraP2 interpolated the bands from 105 irreducible k-points. The sums over the Fermi surface are at 300 K, without spin–orbit coupling. The plasma frequency is Drude's, unscreened. All electrons are taken to have one mean free path λ, which isn't calculated. Correlations that make electrons heavier are left out."], "structure": {"cell": {"a": 4.492, "c": 10.614}, "sites": [["Sr", "2g", 0, 0.5, 0.2517], ["Rh", "1a", 0, 0, 0], ["Rh", "1b", 0.5, 0.5, 0], ["Rh", "2g", 0, 0.5, 0.621], ["Sn", "1c", 0.5, 0.5, 0.5], ["Sn", "2g", 0, 0.5, 0.8715], ["Ge", "1d", 0, 0, 0.5]], "relaxed_in": "r²SCAN", "starting_structure": "a calculated one from the Alexandria database"}, "values": {"plasma_frequency_eV": 3.62, "rms_fermi_velocity_1e5_m_per_s": 4.84, "resistivity_times_mean_free_path_1e-16_ohm_m2": 19.2, "lowest_plasma_frequency_eV": 2.08, "highest_plasma_frequency_eV": 4.18, "resistivity_times_mean_free_path_along_best_axis_1e-16_ohm_m2": 14.5, "resistivity_times_mean_free_path_along_worst_axis_1e-16_ohm_m2": 54.1}, "ground_state": {"method": "r²SCAN", "program": "dft", "energy_above_hull_meV_per_atom": 56, "magnetic_order": "none"}, "notes_on_the_results": {"notes": ["The plasma frequency is 4.18 eV in the ab plane and 2.08 along c, with a root mean square of 3.62. On their own k-mesh, these sums have 0.46 states per eV and atom at the Fermi level.", "The resistivity times λ is 14.5 × 10⁻¹⁶ Ω m² in the ab plane and 54.1 along c, with a harmonic mean of 19.2."]}, "run_times": {"this_property": ["r²SCAN single point with band energies (10 atoms, 216 k-points, bands at 50 k-points): 23 s on 4 vCPUs (AMD EPYC).", "r²SCAN single point with band energies, 2 runs (10 atoms, 216 k-points): 16 s (bands at 105 k-points) and 37 s (bands at 320 k-points) on 16 vCPUs (AMD EPYC).", "BoltzTraP2, band interpolation and Boltzmann transport, 2 runs (10 atoms, 11 bands): 4 s (50 irreducible k-points) and 5 s (105 irreducible k-points) on 4 vCPUs (AMD EPYC).", "Together these used 16 vCPU-minutes."]}}